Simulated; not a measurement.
{"formula": "ScHf3N2", "space_group": "P-3m1", "property": "optical response and colour of a metal", "method": {"name": "r²SCAN", "program": "dft", "known_error": "In our tests on 21 metals, its reflectance near 633 nm missed the measured one by 4 percentage points in the median, but by 19 to 28 in copper, TiN and AuAl₂, and in an earlier test by 38 in VN."}, "notes": ["The spectrum is that of independent particles, without local fields or spin–orbit coupling. The free electrons' damping isn't calculated, but taken as 0.1 eV. The transitions between bands are smeared by 0.1 eV, and their lifetimes, which would smooth peaks and dips, are left out.", "A reflectance is a flat surface's at normal incidence, and the colour is that of its mirror reflection in daylight. They and ε are means over polarisations. The film is free-standing and has that mean ε, and the sunlight is AM1.5G. The sphere is far smaller than the wavelength, and a value for a range is a mean over photon energy. The dip is the lowest clear local minimum from 390 to 750 nm, and its place is only rough.", "The lowest plasmon is taken as the first energy at which ε₁ rises through zero with an ε₂ under 2, or under 5 if that zero is sharp. The strongest peak of energy loss can lie far higher. Over 8 eV ε₁ often grazes zero, so the plasmon can be many eV wide, and another zero could have counted. Its energy hasn't been tested against measurement."], "values": {"unscreened_plasma_energy_of_free_electrons_eV": 3.41, "least_unscreened_plasma_energy_over_polarisations_eV": 3.19, "polarisation_of_plasmon_and_onset": "none, as they are those of the mean ε", "lowest_plasmon_eV": 16.26, "interband_onset_eV": null, "reflectance_percent": {"450 nm": 37, "550 nm": 42, "633 nm": 42, "650 nm": 40}, "permittivity_at_633_nm": {"ε1": 5.7, "ε2": 13}, "dip_in_reflectance": {"wavelength_nm": 730, "reflectance_percent": 36}, "interband_ε2": {"0.5 eV": 24, "0.75 eV": 21, "1 eV": 18, "1.25 eV": 18, "1.5 eV": 9.1, "2 eV": 14, "3 eV": 9.3, "5 eV": 7.7}, "colour_CIELAB": {"L*": 71, "a*": -1, "b*": 5, "C*": 5}, "sunlight_absorbed_by_an_opaque_piece_percent": 53, "daylight_through_a_10_nm_film_percent": 35, "width_of_hyperbolic_range_eV": 0.0, "absorption_of_a_small_sphere_in_water_um2_per_um3": {"400 to 700 nm": 18, "700 to 1350 nm": 9.6}, "mean_interband_ε2_from_800_to_2500_nm": 18}, "structure": {"cell": {"a": 6.456, "c": 5.189}, "sites": [["Sc", "2d", "1/3", "2/3", 0.2448], ["Hf", "6i", 0.1671, 0.8329, 0.7602], ["N", "1a", 0, 0, 0], ["N", "3e", 0.5, 0, 0]], "relaxed_in": "r²SCAN", "starting_structure": "a calculated one from the Alexandria database"}, "ground_state": {"method": "r²SCAN", "program": "dft", "energy_above_hull_meV_per_atom": 100, "magnetic_order": "none"}, "notes_on_the_results": {"notes": ["The free electrons' plasma energy is 3.41 eV (3.5 across c and 3.2 along c). The mean ε₁ first rises through zero at 1.51 eV, but with an ε₂ of 9.3 that is too damped to count as a plasmon. The lowest zero that is sharp, or has little loss, is the plasmon at 16.26 eV.", "Up to 8 eV, the mean ε₂ of the transitions between bands has local peaks of 14 at 2.1 eV and 7.7 at 5.0 eV. It is already over 1 at 0.3 eV, the lowest energy that is looked at, so no onset is given. A clear window, in which it stays under 1 just above the plasmon, is looked for only where the plasmon lies under 5 eV.", "Between 0.5 and 5 eV, a small sphere of it in water absorbs with its most prominent peak at 1.52 eV, where its cross-section for each volume is 14 μm² per μm³ and ε is −4.3 + 10i for the polarisation that absorbs most. By 5 eV that cross-section has risen further, to 43. The sphere's plasmon needs ε₁ near −3.5 and a small ε₂.", "From 7.25 eV to 7.57 eV, ε₁ is negative for one polarisation and positive for another, and that is the widest of several such stretches. But to count as hyperbolic it has to be larger in size than ε₂ in both, and no such range is 0.05 eV wide. Within that stretch it comes nearest at 7.40 eV, where ε is 0.26 + 5.5i across c and −0.48 + 5.9i along c."]}, "run_times": {"this_property": ["r²SCAN single point with independent-particle optics (12 atoms, 432 k-points, 198 bands, k·p interpolation between the k-points): 2.7 min on 4 vCPUs (AMD EPYC)."]}}